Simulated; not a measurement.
{"material": "amorphous Ta₀.₇La₀.₃O₂.₂ on Si", "family": "amorphous insulators on silicon, germanium and other cubic channels", "design": {"channel": "Si", "host": "Ta", "guest": "La", "share": 0.3, "nitrogen": 0}, "what": "one periodic stack of amorphous Ta₀.₇La₀.₃O₂.₂ and Si(001), with two interfaces", "formula": "La10Ta24O91Si88", "method": "A stack is periodic, with two abrupt interfaces on Si(001), and has no native oxide, interlayer, hydrogen or fixed charge. The insulator has just enough extra anions to take the electrons of the faces' cut bonds. The insulator was melted and quenched between the faces by the learned potential PET-MAD, with every mass set to 25 u, under restraints that keep the channel whole, its back bonds free of anions, the anions apart and the film unpolarised. Then r²SCAN relaxed it for up to about eight steps at one k-point, with the channel's inner planes held, and lined up the two sides by the potentials at their atoms. The insulator's edges are medians over 6 cells of the glass alone, which PET-MAD quenched and r²SCAN relaxed. They are from PBE0 with 1/ε∞ of exact exchange, in one snapshot of PET-MAD's zero-point and 300 K vibrations. The channel's edges are HSE06's at r²SCAN's lattice, with the valence edge raised as spin–orbit coupling raises r²SCAN's. The code is our DFT code, but for the channel's lattice and spin–orbit shift and the glass's ε∞, which are VASP's.", "check_against_measurements": {"summary": "This method failed its check, against internal photoemission from one group on 12 channels and photoemission from seven groups on silicon. Between channels, a change in the insulator's conduction edge over the channel's valence edge was 0.68 eV off (root mean square), where 0.5 was allowed and predicting no change gives 0.70. A change of insulator was 0.69 eV off for electrons, against 0.64, and 0.87 for holes, against 0.92. Without silica, both were about twice as far off as predicting no change. Against internal photoemission, the conduction edges of insulators other than silica lay 0.5 eV too low on silicon, on average, and 0.5 eV too high on germanium. Barriers for holes were 0.7 eV too high on average, and Al₂O₃'s and HfO₂'s on silicon 0.9 to 2.3 eV too high. Nine of the alloy channels weren't compared, SiGe among them. The channel's gap, which the barrier for electrons subtracts, is unchecked, as are the density, the permittivity and the bonds.", "properties": {}}, "caveats": ["The potential feels no long-range field, and it sets where the ions near the interface end up, and so the interface's dipole. Melting eight pairs again in r²SCAN moved their mean barriers by up to 0.7 eV, and the standard errors leave that out.", "A stack has a gap if r²SCAN gives it over 0.3 eV at its one k-point. The others are averaged in, and the mean is unsound if they are the majority.", "By our own rule, a cell is partly crystallised if its cations' strongest Bragg peak is over half a perfect crystal's. Glassy ones have 0.15 to 0.4 of it, and some lie between.", "The hybrid's gaps of these glasses can miss those of real films by about 2 eV either way. Silica's is 9.9 eV against a measured 8.9 (Afanas'ev and Stesmans, 2000)."], "against_photoemission": "This very pair wasn't compared. In the check's Ta₂O₅ on Si, the barrier for holes is 0.53 eV above one group's measured value. This design may miss by another amount.", "this_stack": {"electron_barrier_ev": 1.058, "hole_barrier_ev": 3.55, "r2scan_gap_at_one_k_point_ev": 1.072}, "mean_of_all_stacks": {"electron_barrier_ev": 1.261, "hole_barrier_ev": 3.346, "percent_with_a_gap": 100.0}, "partly_crystallised": false, "strongest_bragg_peak_of_the_cations": 0.244, "mean_atom_of_the_channel_faces": {"bonds_to_insulator_anions": 2.0, "bonds_to_insulator_cations": 0.0, "bonds_along_the_face": 0.0, "share_with_under_four_bonds": 0.0}, "largest_force_left_ev_angstrom": 0.475, "quench_ps": 13.8, "structure_from_learned_potential": {"lattice_angstrom": [[10.88, 0.0, 0.0], [0.0, 10.88, 0.0], [0.0, 0.0, 31.44]], "sites_fractional": [["Si", 0.9721, 0.9633, 0.4372], ["Si", 0.2625, 0.2671, 0.433], ["Si", 0.0301, 0.5301, 0.4335], ["Si", 0.2511, 0.7181, 0.4349], ["Si", 0.5201, 0.0257, 0.431], ["Si", 0.7251, 0.2283, 0.4315], ["Si", 0.4767, 0.4679, 0.4295], ["Si", 0.7424, 0.779, 0.4376], ["Si", 0.1229, 0.3772, 0.3898], ["Si", 0.369, 0.1248, 0.3899], ["Si", 0.1273, 0.8659, 0.3946], ["Si", 0.3772, 0.6161, 0.3869], ["Si", 0.6248, 0.3698, 0.3876], ["Si", 0.8761, 0.1171, 0.3926], ["Si", 0.6215, 0.8811, 0.3876], ["Si", 0.8671, 0.6305, 0.3955], ["Si", 0.9971, 0.2479, 0.3481], ["Si", 0.2455, 0.9949, 0.3482], ["Si", 0.9978, 0.7483, 0.3486], ["Si", 0.2474, 0.4968, 0.3447], ["Si", 0.4963, 0.2466, 0.3454], ["Si", 0.7518, 0.0017, 0.3457], ["Si", 0.4994, 0.7494, 0.3462], ["Si", 0.7521, 0.502, 0.348], ["Si", 0.125, 0.125, 0.3028], ["Si", 0.375, 0.375, 0.3028], ["Si", 0.125, 0.625, 0.3028], ["Si", 0.375, 0.875, 0.3028], ["Si", 0.625, 0.125, 0.3028], ["Si", 0.875, 0.375, 0.3028], ["Si", 0.625, 0.625, 0.3028], ["Si", 0.875, 0.875, 0.3028], ["Si", 0.0, 0.0, 0.2595], ["Si", 0.25, 0.25, 0.2595], ["Si", 0.0, 0.5, 0.2595], ["Si", 0.25, 0.75, 0.2595], ["Si", 0.5, 0.0, 0.2595], ["Si", 0.75, 0.25, 0.2595], ["Si", 0.5, 0.5, 0.2595], ["Si", 0.75, 0.75, 0.2595], ["Si", 0.125, 0.375, 0.2163], ["Si", 0.375, 0.125, 0.2163], ["Si", 0.125, 0.875, 0.2163], ["Si", 0.375, 0.625, 0.2163], ["Si", 0.625, 0.375, 0.2163], ["Si", 0.875, 0.125, 0.2163], ["Si", 0.625, 0.875, 0.2163], ["Si", 0.875, 0.625, 0.2163], ["Si", 0.0, 0.25, 0.173], ["Si", 0.25, 0.0, 0.173], ["Si", 0.0, 0.75, 0.173], ["Si", 0.25, 0.5, 0.173], ["Si", 0.5, 0.25, 0.173], ["Si", 0.75, 0.0, 0.173], ["Si", 0.5, 0.75, 0.173], ["Si", 0.75, 0.5, 0.173], ["Si", 0.125, 0.125, 0.1298], ["Si", 0.375, 0.375, 0.1298], ["Si", 0.125, 0.625, 0.1298], ["Si", 0.375, 0.875, 0.1298], ["Si", 0.625, 0.125, 0.1298], ["Si", 0.875, 0.375, 0.1298], ["Si", 0.625, 0.625, 0.1298], ["Si", 0.875, 0.875, 0.1298], ["Si", 0.0008, 0.002, 0.0876], ["Si", 0.2548, 0.2416, 0.0879], ["Si", 0.0024, 0.5006, 0.0873], ["Si", 0.2489, 0.7494, 0.086], ["Si", 0.5038, 0.0002, 0.0845], ["Si", 0.742, 0.2528, 0.0845], ["Si", 0.4988, 0.5021, 0.0844], ["Si", 0.7521, 0.7465, 0.0858], ["Si", 0.1225, 0.3615, 0.0486], ["Si", 0.3805, 0.1299, 0.0407], ["Si", 0.1293, 0.8833, 0.0444], ["Si", 0.3676, 0.6225, 0.0407], ["Si", 0.6176, 0.3792, 0.0374], ["Si", 0.8717, 0.121, 0.0452], ["Si", 0.626, 0.8664, 0.0413], ["Si", 0.8874, 0.6305, 0.0423], ["Si", 0.975, 0.2671, 0.004], ["Si", 0.2711, 0.986, 0.9998], ["Si", 0.996, 0.7787, 0.9989], ["Si", 0.2486, 0.4713, 0.0043], ["Si", 0.465, 0.278, 0.9917], ["Si", 0.7781, 0.9718, 0.0024], ["Si", 0.4727, 0.7691, 0.9979], ["Si", 0.7782, 0.4871, 0.0019], ["La", 0.3727, 0.2347, 0.8834], ["La", 0.7118, 0.3715, 0.7192], ["O", 0.8799, 0.6432, 0.648], ["O", 0.6986, 0.0062, 0.6893], ["O", 0.5686, 0.9381, 0.898], ["O", 0.3364, 0.6261, 0.7914], ["O", 0.6958, 0.6936, 0.884], ["O", 0.8222, 0.7833, 0.8085], ["O", 0.5141, 0.7279, 0.9495], ["O", 0.8421, 0.1282, 0.8167], ["Ta", 0.3686, 0.506, 0.747], ["Ta", 0.7039, 0.0647, 0.902], ["O", 0.1812, 0.4655, 0.7527], ["O", 0.1398, 0.5146, 0.9718], ["O", 0.546, 0.1672, 0.7265], ["O", 0.7568, 0.6052, 0.7334], ["O", 0.2794, 0.8736, 0.7853], ["O", 0.8583, 0.5631, 0.8316], ["O", 0.8897, 0.8291, 0.7083], ["Ta", 0.9383, 0.9253, 0.613], ["O", 0.3687, 0.8796, 0.6416], ["La", 0.0327, 0.2151, 0.7812], ["O", 0.9713, 0.4638, 0.9121], ["O", 0.4924, 0.6046, 0.8627], ["O", 0.222, 0.6704, 0.6026], ["O", 0.1384, 0.625, 0.4496], ["Ta", 0.9041, 0.6578, 0.71], ["O", 0.3549, 0.7973, 0.8722], ["O", 0.2914, 0.0671, 0.7112], ["Ta", 0.5347, 0.7675, 0.8911], ["Ta", 0.0953, 0.5911, 0.919], ["O", 0.9607, 0.0357, 0.6626], ["O", 0.6505, 0.1743, 0.6001], ["O", 0.4939, 0.8775, 0.7238], ["O", 0.096, 0.835, 0.6382], ["O", 0.8723, 0.3729, 0.9944], ["La", 0.7477, 0.7298, 0.5537], ["O", 0.2683, 0.5841, 0.9095], ["O", 0.979, 0.0022, 0.7641], ["O", 0.4235, 0.1882, 0.6297], ["Ta", 0.7685, 0.2788, 0.8431], ["O", 0.7248, 0.3555, 0.7934], ["O", 0.9447, 0.2931, 0.5463], ["O", 0.0973, 0.2624, 0.7076], ["O", 0.7822, 0.5223, 0.5429], ["O", 0.6225, 0.127, 0.4467], ["O", 0.3429, 0.8529, 0.5492], ["O", 0.4084, 0.4515, 0.5989], ["Ta", 0.2301, 0.4518, 0.5887], ["O", 0.2507, 0.1936, 0.7919], ["O", 0.1795, 0.3125, 0.8964], ["O", 0.2904, 0.4945, 0.5314], ["Ta", 0.4642, 0.4977, 0.5347], ["O", 0.519, 0.5101, 0.4772], ["O", 0.8853, 0.8758, 0.9848], ["O", 0.5368, 0.4916, 0.7575], ["O", 0.7157, 0.0383, 0.9614], ["O", 0.1297, 0.6167, 0.8499], ["Ta", 0.3955, 0.9175, 0.8235], ["La", 0.2871, 0.8146, 0.7139], ["O", 0.7727, 0.8814, 0.6144], ["O", 0.7259, 0.4214, 0.8786], ["La", 0.6563, 0.6246, 0.8021], ["O", 0.962, 0.7654, 0.5787], ["O", 0.056, 0.5101, 0.5895], ["O", 0.4696, 0.0521, 0.7879], ["Ta", 0.8684, 0.018, 0.7136], ["O", 0.5439, 0.8188, 0.8235], ["O", 0.5211, 0.656, 0.5465], ["Ta", 0.8599, 0.3975, 0.5136], ["O", 0.4771, 0.9574, 0.475], ["O", 0.4949, 0.2235, 0.9454], ["O", 0.1887, 0.0129, 0.5931], ["O", 0.0569, 0.102, 0.873], ["O", 0.3643, 0.3321, 0.7262], ["O", 0.0208, 0.2191, 0.9582], ["Ta", 0.9799, 0.6852, 0.8225], ["Ta", 0.2537, 0.8518, 0.6006], ["O", 0.758, 0.553, 0.9554], ["Ta", 0.8752, 0.9497, 0.8152], ["La", 0.2147, 0.1755, 0.6474], ["Ta", 0.8125, 0.5617, 0.8976], ["O", 0.2033, 0.413, 0.6511], ["O", 0.0295, 0.0138, 0.4798], ["Ta", 0.0221, 0.2527, 0.898], ["O", 0.077, 0.742, 0.9554], ["O", 0.3716, 0.8768, 0.9892], ["La", 0.1566, 0.9258, 0.8966], ["O", 0.7418, 0.9657, 0.7683], ["O", 0.2099, 0.2195, 0.4769], ["O", 0.616, 0.3819, 0.6538], ["O", 0.8266, 0.1942, 0.9024], ["O", 0.3725, 0.3667, 0.4418], ["O", 0.347, 0.4133, 0.8395], ["O", 0.9391, 0.0302, 0.5704], ["Ta", 0.5411, 0.3027, 0.6097], ["O", 0.9764, 0.4723, 0.4783], ["O", 0.9324, 0.4561, 0.7113], ["O", 0.085, 0.6197, 0.6817], ["Ta", 0.1033, 0.4351, 0.7018], ["Ta", 0.4774, 0.8184, 0.5107], ["O", 0.8516, 0.1837, 0.7273], ["Ta", 0.5937, 0.0037, 0.74], ["Ta", 0.0398, 0.6568, 0.6204], ["O", 0.6567, 0.7586, 0.4809], ["Ta", 0.3648, 0.1726, 0.7493], ["O", 0.86, 0.8665, 0.4515], ["O", 0.7687, 0.3004, 0.4751], ["O", 0.5633, 0.3627, 0.5499], ["O", 0.807, 0.9574, 0.8729], ["O", 0.2159, 0.0286, 0.9548], ["O", 0.6219, 0.1766, 0.8629], ["La", 0.5812, 0.9928, 0.6194], ["O", 0.9478, 0.6853, 0.8931], ["O", 0.5858, 0.8842, 0.553], ["O", 0.3569, 0.6146, 0.7037], ["O", 0.2049, 0.2882, 0.5799], ["La", 0.0989, 0.1382, 0.5307], ["O", 0.3494, 0.7442, 0.4737], ["O", 0.0234, 0.8623, 0.8343], ["O", 0.0069, 0.6664, 0.7642], ["Ta", 0.3239, 0.5744, 0.8504], ["O", 0.3543, 0.3811, 0.9832], ["O", 0.9485, 0.3193, 0.8442], ["O", 0.3229, 0.0325, 0.8615]]}, "structure_after_r2scan": {"lattice_angstrom": [[10.88, 0.0, 0.0], [0.0, 10.88, 0.0], [0.0, 0.0, 31.44]], "sites_fractional": [["Si", 0.9715, 0.9696, 0.4375], ["Si", 0.2595, 0.2714, 0.4321], ["Si", 0.028, 0.5349, 0.4319], ["Si", 0.2479, 0.724, 0.4349], ["Si", 0.519, 0.0314, 0.4294], ["Si", 0.7231, 0.2337, 0.4306], ["Si", 0.4744, 0.4701, 0.4294], ["Si", 0.7421, 0.7858, 0.4361], ["Si", 0.1213, 0.3817, 0.3893], ["Si", 0.366, 0.1284, 0.3897], ["Si", 0.1258, 0.8713, 0.3951], ["Si", 0.3764, 0.6207, 0.388], ["Si", 0.623, 0.3739, 0.3872], ["Si", 0.8759, 0.1217, 0.3931], ["Si", 0.62, 0.8856, 0.3868], ["Si", 0.8648, 0.6344, 0.3952], ["Si", 0.9978, 0.2493, 0.3477], ["Si", 0.2457, 0.9959, 0.3478], ["Si", 0.9988, 0.7505, 0.3486], ["Si", 0.249, 0.4991, 0.3448], ["Si", 0.4962, 0.2475, 0.3452], ["Si", 0.7533, 0.0043, 0.3454], ["Si", 0.4996, 0.7502, 0.346], ["Si", 0.7525, 0.5034, 0.3476], ["Si", 0.125, 0.125, 0.3028], ["Si", 0.375, 0.375, 0.3028], ["Si", 0.125, 0.625, 0.3028], ["Si", 0.375, 0.875, 0.3028], ["Si", 0.625, 0.125, 0.3028], ["Si", 0.875, 0.375, 0.3028], ["Si", 0.625, 0.625, 0.3028], ["Si", 0.875, 0.875, 0.3028], ["Si", 0.0, 0.0, 0.2595], ["Si", 0.25, 0.25, 0.2595], ["Si", 0.0, 0.5, 0.2595], ["Si", 0.25, 0.75, 0.2595], ["Si", 0.5, 0.0, 0.2595], ["Si", 0.75, 0.25, 0.2595], ["Si", 0.5, 0.5, 0.2595], ["Si", 0.75, 0.75, 0.2595], ["Si", 0.125, 0.375, 0.2163], ["Si", 0.375, 0.125, 0.2163], ["Si", 0.125, 0.875, 0.2163], ["Si", 0.375, 0.625, 0.2163], ["Si", 0.625, 0.375, 0.2163], ["Si", 0.875, 0.125, 0.2163], ["Si", 0.625, 0.875, 0.2163], ["Si", 0.875, 0.625, 0.2163], ["Si", 0.0, 0.25, 0.173], ["Si", 0.25, 0.0, 0.173], ["Si", 0.0, 0.75, 0.173], ["Si", 0.25, 0.5, 0.173], ["Si", 0.5, 0.25, 0.173], ["Si", 0.75, 0.0, 0.173], ["Si", 0.5, 0.75, 0.173], ["Si", 0.75, 0.5, 0.173], ["Si", 0.125, 0.125, 0.1298], ["Si", 0.375, 0.375, 0.1298], ["Si", 0.125, 0.625, 0.1298], ["Si", 0.375, 0.875, 0.1298], ["Si", 0.625, 0.125, 0.1298], ["Si", 0.875, 0.375, 0.1298], ["Si", 0.625, 0.625, 0.1298], ["Si", 0.875, 0.875, 0.1298], ["Si", 0.0007, 0.0022, 0.0881], ["Si", 0.2555, 0.2423, 0.0872], ["Si", 0.0063, 0.4984, 0.0865], ["Si", 0.2518, 0.7448, 0.086], ["Si", 0.5051, 0.0003, 0.0846], ["Si", 0.7445, 0.2517, 0.0846], ["Si", 0.4998, 0.5007, 0.0842], ["Si", 0.7528, 0.7472, 0.0857], ["Si", 0.1279, 0.3621, 0.0453], ["Si", 0.3837, 0.1301, 0.0401], ["Si", 0.1301, 0.8811, 0.0467], ["Si", 0.3713, 0.6193, 0.0389], ["Si", 0.6215, 0.379, 0.0376], ["Si", 0.8758, 0.123, 0.0443], ["Si", 0.6285, 0.8695, 0.0407], ["Si", 0.8904, 0.6313, 0.0426], ["Si", 0.9756, 0.2698, 0.0021], ["Si", 0.2673, 0.9861, 0.0027], ["Si", 0.9992, 0.7811, 0.0001], ["Si", 0.2616, 0.4634, 0.0002], ["Si", 0.4797, 0.2711, 0.9909], ["Si", 0.7829, 0.9737, 0.0019], ["Si", 0.4716, 0.7748, 0.9988], ["Si", 0.78, 0.4899, 0.0026], ["La", 0.3508, 0.274, 0.8694], ["La", 0.7296, 0.4088, 0.7178], ["O", 0.8827, 0.6682, 0.6524], ["O", 0.6984, 0.0235, 0.6934], ["O", 0.5472, 0.9672, 0.9016], ["O", 0.3231, 0.6746, 0.7893], ["O", 0.6969, 0.7222, 0.8877], ["O", 0.8231, 0.8188, 0.8128], ["O", 0.5143, 0.74, 0.9497], ["O", 0.8222, 0.1696, 0.8138], ["Ta", 0.3648, 0.5176, 0.7578], ["Ta", 0.6602, 0.1142, 0.9104], ["O", 0.1708, 0.4735, 0.7615], ["O", 0.1554, 0.5139, 0.9675], ["O", 0.5349, 0.1731, 0.7259], ["O", 0.7672, 0.6321, 0.7368], ["O", 0.2776, 0.9124, 0.7884], ["O", 0.858, 0.5931, 0.8332], ["O", 0.8967, 0.8575, 0.7124], ["Ta", 0.9302, 0.944, 0.6165], ["O", 0.3657, 0.8959, 0.6461], ["La", 0.0301, 0.2517, 0.7818], ["O", 0.9676, 0.4809, 0.9117], ["O", 0.4913, 0.6351, 0.8622], ["O", 0.2193, 0.6931, 0.6044], ["O", 0.1355, 0.6296, 0.4489], ["Ta", 0.9146, 0.6879, 0.7134], ["O", 0.3472, 0.8134, 0.8736], ["O", 0.279, 0.0919, 0.7141], ["Ta", 0.5377, 0.7939, 0.893], ["Ta", 0.0959, 0.6005, 0.9182], ["O", 0.9528, 0.0568, 0.6654], ["O", 0.6494, 0.1901, 0.6031], ["O", 0.4956, 0.8847, 0.73], ["O", 0.0912, 0.8589, 0.6385], ["O", 0.8739, 0.3769, 0.9925], ["La", 0.7498, 0.7516, 0.55], ["O", 0.2674, 0.5618, 0.9027], ["O", 0.9757, 0.0416, 0.7684], ["O", 0.42, 0.2081, 0.63], ["Ta", 0.7428, 0.3082, 0.8408], ["O", 0.7038, 0.3928, 0.792], ["O", 0.9379, 0.308, 0.5454], ["O", 0.1005, 0.2927, 0.7088], ["O", 0.7847, 0.5463, 0.5391], ["O", 0.621, 0.1319, 0.4458], ["O", 0.3431, 0.8722, 0.5517], ["O", 0.4077, 0.4644, 0.5992], ["Ta", 0.228, 0.4692, 0.5894], ["O", 0.2635, 0.2185, 0.7985], ["O", 0.1546, 0.3099, 0.884], ["O", 0.2912, 0.5112, 0.5325], ["Ta", 0.4658, 0.5106, 0.5353], ["O", 0.5163, 0.5126, 0.4776], ["O", 0.8904, 0.8777, 0.9841], ["O", 0.5335, 0.5384, 0.7574], ["O", 0.7263, 0.0427, 0.9601], ["O", 0.133, 0.6702, 0.8556], ["Ta", 0.3933, 0.9474, 0.8274], ["La", 0.2876, 0.8128, 0.7215], ["O", 0.765, 0.8982, 0.6162], ["O", 0.7114, 0.4575, 0.8757], ["La", 0.6597, 0.6517, 0.8036], ["O", 0.9566, 0.7831, 0.5808], ["O", 0.0558, 0.5306, 0.5915], ["O", 0.4724, 0.0748, 0.7918], ["Ta", 0.8671, 0.047, 0.7184], ["O", 0.5417, 0.8483, 0.8272], ["O", 0.52, 0.6707, 0.5448], ["Ta", 0.8529, 0.4102, 0.512], ["O", 0.4736, 0.9651, 0.4738], ["O", 0.5342, 0.2127, 0.9457], ["O", 0.192, 0.0361, 0.5949], ["O", 0.0073, 0.1116, 0.8676], ["O", 0.3657, 0.3511, 0.732], ["O", 0.0136, 0.2263, 0.9542], ["Ta", 0.9719, 0.7235, 0.8256], ["Ta", 0.2529, 0.8741, 0.6038], ["O", 0.7555, 0.56, 0.9565], ["Ta", 0.8668, 0.9946, 0.8244], ["La", 0.2103, 0.1983, 0.6489], ["Ta", 0.8084, 0.5836, 0.8995], ["O", 0.2079, 0.4331, 0.6517], ["O", 0.0253, 0.0196, 0.4812], ["Ta", 0.9921, 0.2632, 0.8948], ["O", 0.0847, 0.7435, 0.957], ["O", 0.3676, 0.8793, 0.9891], ["La", 0.1502, 0.9442, 0.8989], ["O", 0.7434, 0.9942, 0.7724], ["O", 0.2056, 0.2241, 0.476], ["O", 0.6163, 0.4002, 0.6565], ["O", 0.7976, 0.2298, 0.9035], ["O", 0.3709, 0.3688, 0.4418], ["O", 0.3502, 0.463, 0.8241], ["O", 0.9364, 0.0452, 0.573], ["Ta", 0.5418, 0.321, 0.6121], ["O", 0.9737, 0.4745, 0.4762], ["O", 0.9463, 0.4855, 0.7136], ["O", 0.09, 0.6506, 0.6846], ["Ta", 0.1192, 0.4661, 0.7055], ["Ta", 0.4703, 0.8315, 0.5116], ["O", 0.8535, 0.2171, 0.727], ["Ta", 0.5934, 0.0159, 0.7433], ["Ta", 0.0388, 0.6783, 0.6218], ["O", 0.6549, 0.7674, 0.4793], ["Ta", 0.3653, 0.1875, 0.7512], ["O", 0.8593, 0.8718, 0.4515], ["O", 0.7634, 0.3095, 0.4738], ["O", 0.5725, 0.3823, 0.5532], ["O", 0.7645, 0.007, 0.8713], ["O", 0.201, 0.0299, 0.9593], ["O", 0.596, 0.2175, 0.8606], ["La", 0.5767, 0.0085, 0.62], ["O", 0.9443, 0.7038, 0.896], ["O", 0.5843, 0.9, 0.5524], ["O", 0.3184, 0.6034, 0.7096], ["O", 0.1979, 0.3075, 0.5797], ["La", 0.0926, 0.1519, 0.5307], ["O", 0.3418, 0.7539, 0.4751], ["O", 0.0143, 0.8954, 0.8409], ["O", 0.0161, 0.6995, 0.7684], ["Ta", 0.322, 0.6218, 0.849], ["O", 0.3658, 0.3695, 0.977], ["O", 0.9266, 0.3465, 0.8441], ["O", 0.316, 0.0582, 0.8662]]}, "definitions": "The barrier for holes is the channel's valence edge less the insulator's, and that for electrons is the insulator's conduction edge less the channel's. By our own rule, the glass's valence edge passes over one filled level for every 20 anions, which in oxides usually puts it 0.2 to 0.7 eV under the highest, and with nitrogen can put it further. Its conduction edge passes over up to as many empty levels that are spread over fewer than ten atoms.", "run_times": ["r²SCAN and HSE06 on the channel's crystal in our DFT code (8 atoms): 26 s on 16 vCPUs (Intel Xeon).", "melt, quench and vibrations of the glass with PET-MAD, 6 runs (96 atoms): 793 to 2,011 s each on 4 vCPUs (AMD EPYC, Intel Xeon).", "r²SCAN relaxation of the glass in our DFT code, 6 runs (96 atoms): 142 to 574 s each on 16 vCPUs (AMD EPYC, Intel Xeon).", "levels of the glass in our DFT code, once with HSE06 and twice with dielectric-dependent PBE0, 6 runs (96 atoms): 222 to 411 s each on 16 vCPUs (AMD EPYC, Intel Xeon).", "melt and quench of the insulator on the channel with PET-MAD, 10 runs (213 atoms): 1,100 to 1,289 s each on 16 vCPUs (AMD EPYC).", "r²SCAN relaxation of the stack in our DFT code, 10 runs (213 atoms): 117 to 407 s each on 16 vCPUs (AMD EPYC, Intel Xeon)."]}